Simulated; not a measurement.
{"formula": "Ni8Pt", "space_group": "I4/mmm", "property": "magnetic moments under pressure", "method": {"name": "r²SCAN, from cells of slightly less and more volume with the shape and atoms relaxed, at 0 K", "program": "dft", "known_error": "In our tests of r²SCAN on three strongly magnetic metals, the net moment's fall with pressure was within 12% of the measured one in two of them, but three times too small in YFe₂, and in 29 crystals whose d ln m/d ln V was 1 or more, another meta-GGA found no magnetic order in half, and typically differed by a factor of two in the rest."}, "notes": ["The values leave out spin–orbit coupling.", "The remaining notes are on the crystal's structure and ground state.", "r²SCAN can give a metal moments that are too large, or that the real one lacks, and can choose the wrong order."], "structure": {"cell": {"a": 7.515, "c": 3.545}, "sites": [["Ni", "8h", 0.3285, 0.3285, 0], ["Ni", "8i", 0.3382, 0, 0], ["Pt", "2a", 0, 0, 0]], "relaxed_in": "r²SCAN", "starting_structure": "a calculated one from the Alexandria database"}, "values": {"log_moment_slope_with_log_volume": 0.54, "hydrostatic_bulk_modulus_GPa": 225}, "ground_state": {"method": "r²SCAN", "program": "dft", "energy_above_hull_meV_per_atom": 8, "magnetic_order": "ferromagnetic"}, "notes_on_the_results": {"notes": ["With 2% less and more volume (steps of 0.02 in ln V), and the shape and atoms relaxed, in the same magnetic order, the pressure changes by +4.73 and −4.29 GPa, which is a bulk modulus of 225 GPa. Each 1% of volume changes a by 0.33% and c by 0.33%.", "The integral of the spin density's size, which is 0.88 μB per atom, changes by −1.11% when squeezed and by +1.06% when stretched, so d ln m/d ln V is 0.54. The net moment changes by −0.047 and +0.043 μB per formula unit."]}, "run_times": {"this_property": ["r²SCAN relaxation in a fixed cell, 5 runs (9 atoms, 1,029 k-points, spin-polarised): from 17 s (1 step) to 34 s (3 steps) on 16 vCPUs (AMD EPYC), summing to 2.2 min."]}}